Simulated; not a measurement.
{"formula": "TbMgCo4", "space_group": "F-43m", "property": "surface energy and work function", "of": {"face": "(1 1 0)", "termination": "half a plane of Co, with TbMgCo2 at 1.24 Å beneath it as cut"}, "method": {"name": "r²SCAN on a slab", "program": "our DFT code", "known_error": "In our r²SCAN tests on four faces of Fe and Ni, work functions were 0.25 to 1.0 eV too low, and Fe's mean surface energy matched measurement; other magnets' are untested."}, "notes": ["The slab was started in the crystal's magnetic order, and no other was tried at the face.", "The surface stress is rough: in our test on one face of a metal, it went from 0.8 to 1.9 N/m with the mesh and the thickness.", "The moments are sizes, for each element's outermost atoms, however deep those lie. Each is within a sphere whose radius is about 0.4 of its atom's shortest bond, so a change in that bond at the face changes the value by that alone.", "The cut leaves half of one plane on each side, and a face that ends in a whole plane can have very different values.", "The cut breaks 23.0 Tb–Co (2.91 Å), 17.2 Co–Co (2.48 Å), 17.2 Mg–Co (2.91 Å) and 5.7 Tb–Mg (3.04 Å) bonds per nm², for the two new faces together.", "The slab is bare and stoichiometric. A learned potential (PET-OMat) chose its cut and starting positions, from which r²SCAN relaxed it. A reconstruction may have been missed, and no other thickness was tried.", "The remaining notes are on the crystal's structure and ground state.", "Tb is calculated as trivalent, with its 4f electrons held in the core, so their moment and levels are left out. Its PAW file is pslibrary's, regenerated with an added f projector that was set by agreement with VASP.", "r²SCAN puts the magnetic metals Cr, Fe and Co too low in energy beside many of their compounds, so one that has been made can seem unstable, most of all where that element is among its competing phases.", "r²SCAN can give a metal moments that are too large, or that the real one lacks, and can choose the wrong order."], "structure": {"cell": {"a": 7.016}, "sites": [["Tb", "4a", 0, 0, 0], ["Mg", "4c", 0.25, 0.25, 0.25], ["Co", "16e", 0.6252, 0.6252, 0.6252]], "relaxed_in": "r²SCAN", "starting_structure": "a calculated one from the Materials Project", "slab": {"atoms": 30, "thickness_A": 12.4, "surface_cell": {"a": 4.96, "b": 7.02, "gamma": 90.0}}}, "values": {"surface_energy_J_per_m2": 1.7, "work_function_eV": 3.63, "tensile_surface_stress_averaged_over_directions_N_per_m": 1.7, "outer_atoms_move_out_from_slab_middle_A": {"Co": -0.25}, "moment_within_spheres_of_topmost_atoms_μB": {"Co": 1.99}, "their_moment_within_spheres_in_the_crystal_μB": {"Co": 1.71}}, "ground_state": {"method": "r²SCAN", "program": "our DFT code", "energy_above_hull_meV_per_atom": 24, "magnetic_order_without_4f_moments": "ferromagnetic"}, "notes_on_the_results": {"notes": ["Another cut of this face gives 1.78 J/m², as the mean of its two sides."]}, "run_times": {"this_property": ["The learned potential PET-OMat, first guess at the structure, which DFT may not use (6 atoms): 8 s on 4 vCPUs (AMD EPYC).", "The learned potential PET-OMat, screening and relaxations of candidate slabs, 3 runs (at most 96 atoms): from 32 s (1 face) to 2.2 min (7 faces) on 16 vCPUs, summing to 3.4 min.", "Our DFT code, r²SCAN relaxation in a fixed cell (18 atoms, 64 k-points, spin-polarised, cell with vacuum, 4 steps): 1.8 min on 4 vCPUs (Intel Xeon 6975P-C).", "Our DFT code, r²SCAN relaxation in a fixed cell, 4 runs (spin-polarised, cell with vacuum, 5 steps): from 1.7 min (18 atoms, 64 k-points) to 4.3 min (30 atoms, 48 k-points) on 16 vCPUs, summing to 11 min.", "Our DFT code, r²SCAN relaxation in a fixed cell (30 atoms, 48 k-points, spin-polarised, cell with vacuum, 7 steps): 9 s on one H100 GPU.", "Our DFT code, r²SCAN single point, 4 runs (spin-polarised): from 85 s (18 atoms, 121 k-points, cell with vacuum) to 22 min (12 atoms, 1,216 k-points) on 4 vCPUs, summing to 31 min.", "Our DFT code, r²SCAN single point, 7 runs (spin-polarised): from 2.0 min (12 atoms, 1,232 k-points) to 6.8 min (36 atoms, 64 k-points, cell with vacuum) on 16 vCPUs, summing to 24 min.", "Together these used 12 vCPU-hours and 9 s of an H100.", "These runs were for 6 cuts of its faces together."]}}